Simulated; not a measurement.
{"formula": "Bi2MgTe4", "space_group": "R-3m", "property": "Seebeck coefficient against doping and temperature", "of": {"carriers": "electrons"}, "method": {"name": "Boltzmann equation at a constant relaxation time, on HSE06's bands with spin–orbit coupling, as our own script fitted them to its levels and r²SCAN's", "program": "The DFT code and BoltzTraP2 26.3.1", "known_error": "In our tests on five undoped semimetals at 300 K, it had the wrong sign in two, and missed the measured coefficients by 8 to 79 μV/K, while it gave another, Fe₂VAl, a false gap of about 1 eV. In later tests with the DFT code on ScAs and WSi₂, whose bands overlap by over 1 eV, it had the right signs, and missed their small coefficients by up to 7 μV/K. In our tests on 16 doped crystals with gaps under 1 eV in r²SCAN, it missed 66 measured coefficients by 20 μV/K in the median, and nine in ten by under 70. Our checks add no k-points between the lines that a note describes, so a value can occasionally be off by several times what they show, above all where many bands cross near an edge, as in a supercell."}, "notes": ["The undoped values hang on the gap, and the coefficient above all on the assumption that electrons and holes have the same relaxation time. At 300 K they hold only for a perfect crystal, since a real one's defects can outnumber so few carriers.", "Each mass is that of one parabolic band with as many electrons and the same conductivity or Seebeck coefficient. Those are of the electrons alone, and count the undoped crystal's own among them.", "While one sign of carrier conducts, the coefficient depends on how the relaxation time changes with energy, and not on its length. The second set of values has scattering in proportion to the density of states, which in doped crystals missed measurements by more, nearly always falling short, and sometimes had the wrong sign.", "Doping only moves the Fermi level in the static crystal's bands, which is crude at 10²¹ per cm³. Phonon drag and polarons are left out, and whether the crystal can be so doped or so heated isn't calculated.", "The remaining notes are on the crystal's structure and ground state.", "The ground state's two gaps alone don't show whether spin–orbit coupling has inverted the bands.", "Without spin–orbit coupling, the gap in r²SCAN+rVV10 of a compound of Pb, Bi or Po can be far wider than the real one, as it is in PbTe and Bi₂Te₃.", "With spin–orbit coupling a gap in r²SCAN+rVV10 is usually too narrow, unless the bands are inverted, so it needn't be nearer the real one than the gap without."], "caution": "Some of these results are doubtful; see the notes after them.", "values": {"net_doping_per_cm3": [1e+18, 1e+19, 1e+20, 1e+21], "seebeck_coefficient_microvolt_per_K": {"300 K": [-230, -96, -36, null], "600 K": [-154, -173, -90, null], "900 K": [-93, -156, -140, null]}, "seebeck_coefficient_with_scattering_by_density_of_states_microvolt_per_K": {"300 K": [-153, -23, 24, null], "600 K": [-142, -77, 20, null], "900 K": [-101, -91, -8, null]}, "seebeck_coefficient_by_axis_microvolt_per_K": {"a": {"300 K": [-230, -97, -36, null], "600 K": [-159, -175, -89, null], "900 K": [-99, -160, -137, null]}, "c": {"300 K": [-225, -87, -14, null], "600 K": [-76, -141, -113, null], "900 K": [null, -91, -184, null]}}, "conductivity_over_relaxation_time_1e18_per_ohm_m_s": {"300 K": [0.24, 1.7, 6.3, null], "600 K": [0.41, 1.3, 6.1, null], "900 K": [1.1, 1.4, 5.8, null]}, "conductivity_over_relaxation_time_by_axis_1e18_per_ohm_m_s": {"a": {"300 K": [0.33, 2.3, 9.3, null], "600 K": [0.57, 1.8, 8.8, null], "900 K": [1.5, 2.0, 8.3, null]}, "c": {"300 K": [0.043, 0.3, 0.36, null], "600 K": [0.077, 0.2, 0.63, null], "900 K": [0.2, 0.23, 0.78, null]}}, "undoped_seebeck_coefficient_microvolt_per_K": {"300 K": -140, "600 K": -106, "900 K": -82}, "undoped_seebeck_coefficient_with_scattering_by_density_of_states_microvolt_per_K": {"300 K": -203, "600 K": -138, "900 K": -101}, "undoped_seebeck_coefficient_by_axis_microvolt_per_K": {"a": {"300 K": -150, "600 K": -113, "900 K": -89}, "c": {"300 K": -16, "600 K": -16, "900 K": null}}, "undoped_conductivity_over_relaxation_time_1e18_per_ohm_m_s": {"300 K": 0.028, "600 K": 0.36, "900 K": 1.1}, "undoped_conductivity_over_relaxation_time_by_axis_1e18_per_ohm_m_s": {"a": {"300 K": 0.038, "600 K": 0.5, "900 K": 1.5}, "c": {"300 K": 0.0063, "600 K": 0.071, "900 K": 0.2}}, "undoped_carriers_of_each_sign_per_cm3": {"300 K": 7.5e+16, "600 K": 1.8e+18, "900 K": 8.2e+18}, "fermi_level_above_the_conduction_band_bottom_eV": {"300 K": [0.0, 0.1, 0.27, null], "600 K": [-0.03, 0.06, 0.25, null], "900 K": [-0.03, 0.02, 0.21, null]}, "conductivity_mass_in_electron_masses": {"300 K": [0.12, 0.17, 0.45, null], "600 K": [0.2, 0.23, 0.46, null], "900 K": [0.31, 0.33, 0.49, null]}, "seebeck_mass_in_electron_masses": {"300 K": [0.13, 0.16, 0.26, null], "600 K": [0.17, 0.19, 0.34, null], "900 K": [0.25, 0.26, 0.4, null]}, "highest_power_factor_over_relaxation_time_1e10_W_per_m_K2_s": {"300 K": 3.5, "600 K": 10, "900 K": 18}, "doping_at_that_power_factor_per_cm3": {"300 K": 4e+20, "600 K": 4e+20, "900 K": 4e+20}, "seebeck_coefficient_at_that_power_factor_microvolt_per_K": {"300 K": -44, "600 K": -74, "900 K": -98}, "with_a_coefficient_of_at_least_100_microvolt_per_K": {"highest_power_factor_over_relaxation_time_1e10_W_per_m_K2_s": {"300 K": 1.6, "600 K": 4.4, "900 K": 18}, "doping_at_that_power_factor_per_cm3": {"300 K": 5e+18, "600 K": 6e+19, "900 K": 4e+20}, "seebeck_coefficient_at_that_power_factor_microvolt_per_K": {"300 K": -124, "600 K": -101, "900 K": -101}}, "gap_of_these_bands_eV": 0.16}, "structure": {"cell": {"a": 4.347, "c": 41.814}, "sites": [["Bi", "6c", 0, 0, 0.4224], ["Mg", "3a", 0, 0, 0], ["Te", "6c", 0, 0, 0.1301], ["Te", "6c", 0, 0, 0.2947]], "relaxed_in": "r²SCAN+rVV10", "starting_structure": "a calculated one, made by putting other elements into a structure from the Materials Project or the Crystallography Open Database and relaxing it with the learned potential PET-OMat"}, "ground_state": {"method": "r²SCAN+rVV10", "program": "dft", "energy_above_hull_meV_per_atom": 9, "magnetic_order": "none"}, "notes_on_the_results": {"notes": ["The bands are r²SCAN's, corrected by a fit to HSE06's own levels at 41 k-points. Near the edges the fit misses a point that is left out of it by about 2 meV, on average.", "The bands have a gap of 0.16 eV, against a gap of 0.08 eV in r²SCAN with spin–orbit coupling. HSE06 was made self-consistent on a thin k-mesh, which can widen a narrow gap by about 0.05 eV.", "The sums count the calculated bands' states within 1.2 eV of the band edges, with BoltzTraP2's limit on the Fermi function's argument (fd._FD_XMAX) set to 60. For the second set, our script finds the mean squared velocity at each energy in bins of 0.005 meV, on up to eight randomly shifted k-meshes.", "BoltzTraP2 interpolated the bands from 553 k-points that symmetry leaves distinct, and misses further points near the edges by about 1 meV. The crystal's lattice planes lie up to 13.9 Å apart, so each k-point near a band edge was put on a line of 16 across the zone, at right angles to those planes. As a check, the sums were repeated with lines of half as many, and with a Fourier series that is smoother from one line to the next, and on a coarser mesh of the interpolated bands, each time with other random shifts. That changes the given tables of Seebeck coefficients and conductivities by 3% or less, with a coefficient's size taken as at least 86 μV/K and at most 500. Any that it changes by over 5%, or doesn't give, is null, as is an axis's coefficient wherever its conductivity is. So is any mass or power factor that rests on one, or itself changes by over 10%, or whose best doping isn't settled.", "The undoped crystal's own electrons and holes change the coefficient by 10 μV/K or more up to 10¹⁸ per cm³ at 600 K and up to 10¹⁹ at 900 K, and the second set's often at heavier doping and lower temperature too. Those values hang on the gap, and on giving electrons and holes the same relaxation time.", "A Seebeck coefficient is also null where the Fermi level would lie over 0.5 eV beyond the gap, which wasn't calculated.", "The values without an axis are for grains of all orientations side by side. It can conduct under 5% as well along c as it does at best, so the coefficient there is of little use, and a few carriers of the other sign can set it.", "The highest power factor is sought among the dopings of 10¹⁷ to 10²¹ per cm³ that give the coefficient the carriers' own sign, and leave the Fermi level within 0.5 eV of the gap. At 300, 600 and 900 K its coefficient is under 100 μV/K in size, so the carriers' own conduction of heat would leave a poor thermoelectric."]}, "run_times": {"this_property": ["r²SCAN single point, 2 runs (7 atoms): 5 s (196 k-points) and 7 s (49 k-points) on 4 vCPUs (AMD EPYC).", "r²SCAN single point with band energies, 3 runs (7 atoms, 49 k-points): from 6 s (bands at 24 k-points) to 28 s (bands at 45 k-points) on 4 vCPUs, summing to 43 s.", "r²SCAN+SOC single point with band energies, 4 runs (7 atoms, 49 k-points): from 7 s (bands at 20 k-points) to 27 s (bands at 28 k-points) on 16 vCPUs (Intel Xeon), summing to 56 s.", "r²SCAN+SOC single point with band energies, 2 runs (7 atoms, 49 k-points): 16 s (bands at 4 k-points) and 24 s (bands at 7 k-points) on 4 vCPUs (Intel Xeon).", "Gaussian-process model of a hybrid's correction to the bands, 3 runs: 1 to 2 s each on 4 vCPUs (Intel Xeon), summing to 4 s.", "HSE06+SOC single point with band energies, 2 runs (7 atoms, 16 k-points, light settings): 3.4 min (bands at 21 k-points) and 3.4 min (bands at 16 k-points) on 16 vCPUs (Intel Xeon).", "r²SCAN+SOC single point with band energies, 4 runs (7 atoms, 49 k-points, bands at 117 k-points): 21 to 22 s each on 16 vCPUs (Intel Xeon), summing to 85 s.", "BoltzTraP2, band interpolation and Boltzmann transport, 4 runs (7 atoms, 7 bands): from 18 s to 27 s (both of those: 553 irreducible k-points) on 4 vCPUs (AMD EPYC), summing to 90 s.", "Together these used 2.7 vCPU-hours."]}}